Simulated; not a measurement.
{"property": "binding energies and charge levels of a defect pair", "host": "α-quartz SiO₂", "formula": "SiO2", "space_group": "P3_221", "defect": "Hf on a site of Si next to a vacancy of Si", "symbol": "Hf_Si–v_Si", "method": "The defects' values and the gaps are calculated by DFT, and not measured. The main ones are the hybrid HSE06's, with PBE0's and r²SCAN's beside them where those were obtained. The program is the DFT code, a plane-wave PAW code, at 420 eV, with one mean-value k-point in each supercell. In every functional the cell is held at r²SCAN's lattice, and the host's sites and the distances between them are r²SCAN's. At each charge r²SCAN relaxed many starts in the small cell (sites, bonds made or broken, spins and random moves), and the best of those in the main cell. HSE06 then relaxed the best few at the charges that might be stable, with further starts where a carrier might settle on one atom. PBE0, whose gap is wider, relaxed HSE06's lowest states again. Charged cells have Kumagai and Oba's correction (Phys. Rev. B 89, 195205), by our own code, with the static permittivity. Band edges are the perfect crystal's in the same functional, a hybrid's from a coarse mesh plus r²SCAN's change to a fine one, and they aren't shifted to the measured gap. As a check of the size, r²SCAN's lowest structures were relaxed again in the large cell. There is no spin–orbit coupling, dispersion term or vibrational energy. Each run's spin is collinear and fixed. Open shells with no net spin were tried only on dangling bonds in a covalent crystal, or where some moments had turned over by themselves. Holes on separate anions were mostly tried only with parallel spins, so their net spin is undecided.", "known_error": "Against 60 measured levels of pairs, most of them in Si and none a deep one in an oxide, this method's HSE06 missed by 0.09 eV on average and by at most 0.42, so close levels or spins may be in the wrong order, and 14 of the 60 came out metastable or at or beyond a band's edge. Against 18 measured binding energies HSE06 missed by 0.21 eV on average and by at most 0.74, nearly always binding too strongly. Other functionals' values weren't checked against measurements. Levels in wide-gap oxides and nitrides are probably less sure, since they move with the share of exact exchange. The large cell moved about 95% of r²SCAN's levels and bindings by 0.09 eV or less, though it tends to move a layered host's further. Searching 61 defects again, with three times the random moves, found a lower state in HSE06 for 5 of them, by 0.2 to 0.5 eV, and at 7 of 183 stable charges.", "definitions": "The two parts are nearest neighbours of their kinds of site, except where an atom has left its site and joins them, and an interstitial lies beside its partner or on an atom beside it. A binding energy is the separate parts' energy less the pair's, so it's positive where they attract. At a fixed charge the parts share it in the cheapest way that their counted states allow, which may leave a hole (h⁺) or an electron (e⁻) to the crystal. At a given Fermi level each has its own stable charge, and electrons come and go at that level. A neutral defect is the lowest of its neutral state and its charged ones with their carriers given to the crystal, at the band's edge or self-trapped. Each charge has the lowest sites, shape and spin that were found for it, so a level may join states on unlike sites. Levels are thermodynamic. Stable charges, structures and unlabelled values are HSE06's. A level at or just beyond an edge is of a localised state, and may lie inside the real gap, above all where HSE06's is too narrow. Another functional's values are for the same charges, from its own valence band, and may lie outside its own gap. They're left out where no such state was obtained in it, or its lowest isn't counted. A state isn't counted if a carrier has over 30% of its weight spread on the far half of the atoms, so shallow, hydrogen-like levels are missing, and such a donor or acceptor shows as charged across the gap. Nor is one in which the host breaks down at an extreme charge, by joining its anions with more holes than the parts bring or by further atoms leaving their sites, though most that have a milder charge's shape do count, as do most pairs with v_O at +2. Such states weren't searched in full. A state's energy is its cell's less the perfect cell's, with its electrons exchanged at the valence band's top and no reservoir for its atoms. Its nearest atoms are in Å from its middle. An atom's moment is the spin in its share of the cell, which can be a neighbour's dangling bond's. A small v is a vacancy.", "notes_with_values_in_HSE06_unless_they_name_another_method": ["Some of these results are doubtful; see the notes after them."], "band_gap_eV": {"HSE06": 7.78, "PBE0": 8.55, "r2SCAN": 6.6}, "binding_energies": {"at_fixed_charge": [{"reaction": "Hf_Si(0) + v_Si(0) + h⁺ → Hf_Si–v_Si(+1)", "doubt": "Undecided, since in HSE06 it would move by -1.3 eV with the rearranged states that aren't counted.", "binding_eV": {"HSE06": 3.4}}, {"reaction": "Hf_Si(0) + v_Si(0) → Hf_Si–v_Si(0)", "binding_eV": {"HSE06": 2.41, "PBE0": 2.41, "r2SCAN": 2.44}}, {"reaction": "Hf_Si(0) + v_Si(-1) → Hf_Si–v_Si(-1)", "binding_eV": {"HSE06": 4.28, "PBE0": 4.3, "r2SCAN": 4.19, "r2SCAN_in_the_large_cell": 3.98}}, {"reaction": "Hf_Si(0) + v_Si(-4) → Hf_Si–v_Si(-4)", "binding_eV": {"HSE06": 1.6, "PBE0": 1.62, "r2SCAN": 1.65, "r2SCAN_in_the_large_cell": 2.17}}], "by_fermi_level_in_HSE06": [{"fermi_level": "the valence band's top", "reaction": "Hf_Si(0) + v_Si(0) → Hf_Si–v_Si(+1) + e⁻", "doubt": "Undecided, since in HSE06 it would move by -2.7 eV with the rearranged states that aren't counted.", "binding_eV": {"HSE06": 3.4}}, {"fermi_level": "mid-gap", "reaction": "Hf_Si(0) + v_Si(0) + e⁻ → Hf_Si–v_Si(-1)", "binding_eV": {"HSE06": 3.84}}, {"fermi_level": "the conduction band's bottom", "reaction": "Hf_Si(0) + v_Si(-4) → Hf_Si–v_Si(-4)", "binding_eV": {"HSE06": 1.6}}], "between_neutral_defects_in_HSE06": {"binding_eV": {"HSE06": 2.41}, "with_their_carriers_in_the_crystal": []}}, "stable_charges_in_HSE06": [1, 0, -1, -4], "charge_transition_levels": [{"transition": "(+1/0)", "above_valence_band_eV": {"HSE06": 1.0, "r2SCAN": 0.24}, "below_conduction_band_in_HSE06_eV": 6.79}, {"transition": "(0/-1)", "above_valence_band_eV": {"HSE06": 2.46, "PBE0": 2.84, "r2SCAN": 1.54, "r2SCAN_in_the_large_cell": 1.6}, "below_conduction_band_in_HSE06_eV": 5.32}, {"transition": "(-1/-4)", "above_valence_band_eV": {"HSE06": 5.9, "PBE0": 6.3, "r2SCAN": 4.95, "r2SCAN_in_the_large_cell": 4.68}, "below_conduction_band_in_HSE06_eV": 1.88}], "levels_of_metastable_charges_between": [{"transition": "(-1/-2)", "above_valence_band_eV": {"HSE06": 5.95, "PBE0": 6.35}, "below_conduction_band_in_HSE06_eV": 1.83}, {"transition": "(-2/-3)", "above_valence_band_eV": {"HSE06": 5.97}, "below_conduction_band_in_HSE06_eV": 1.81}, {"transition": "(-3/-4)", "above_valence_band_eV": {"HSE06": 5.79, "r2SCAN": 4.96}, "below_conduction_band_in_HSE06_eV": 2.0}], "parts_alone": {"Hf_Si": {"stable_charges_in_HSE06": [0], "charge_transition_levels": [], "levels_at_or_just_beyond_an_edge_in_HSE06": [{"transition": "(0/-1)", "above_valence_band_eV": {"HSE06": 7.77, "PBE0": 8.18, "r2SCAN": 6.81, "r2SCAN_in_the_large_cell": 6.85}, "below_conduction_band_in_HSE06_eV": 0.01, "below_conduction_band_in_PBE0_eV": 0.37}]}, "v_Si": {"stable_charges_in_HSE06": [0, -2, -3, -4], "charge_transition_levels": [{"transition": "(0/-2)", "above_valence_band_eV": {"HSE06": 4.26, "PBE0": 4.66, "r2SCAN": 3.32}, "below_conduction_band_in_HSE06_eV": 3.52}, {"transition": "(-2/-3)", "above_valence_band_eV": {"HSE06": 5.4, "PBE0": 5.79, "r2SCAN": 4.24, "r2SCAN_in_the_large_cell": 4.29}, "below_conduction_band_in_HSE06_eV": 2.39}, {"transition": "(-3/-4)", "above_valence_band_eV": {"HSE06": 5.43, "PBE0": 5.83, "r2SCAN": 4.71, "r2SCAN_in_the_large_cell": 4.36}, "below_conduction_band_in_HSE06_eV": 2.35}], "levels_of_metastable_charges_between": [{"transition": "(0/-1)", "above_valence_band_eV": {"HSE06": 4.34, "PBE0": 4.73, "r2SCAN": 3.29}, "below_conduction_band_in_HSE06_eV": 3.44}, {"transition": "(-1/-2)", "above_valence_band_eV": {"HSE06": 4.19, "PBE0": 4.59, "r2SCAN": 3.35, "r2SCAN_in_the_large_cell": 3.59}, "below_conduction_band_in_HSE06_eV": 3.59}]}}, "states": [{"method": "HSE06", "charge": 1, "stable_for_fermi_levels_eV": [0.0, 1.0], "net_spin_μB": 1, "structure": "One O lies between the sites, with 2 O at 1.41 to 1.43 Å and 1 Hf at 2.41 Å. One Hf lies 0.68 Å from a 4-fold site of Si, with 6 O at 1.89 to 2.71 Å. A 4-fold site of Si is empty, 1.30 Å from the O and 2.39 Å from the Hf. Those two atoms are 2.41 Å apart. Its largest moments, in μB, are 0.87 on O.", "energy_eV": {"HSE06": -14438.212}, "of_which_Kumagai_Oba_correction_eV": 0.445, "nearest_atoms": ["O 0.23 0.98 -0.13", "Hf 0.49 -1.25 0.76", "O -1.06 0.95 0.49", "O 0.08 0.96 -1.53", "O -1.30 -1.28 -0.94", "O 0.88 -2.81 -0.23", "O -0.53 -2.04 2.15", "O 2.11 -1.20 1.81"]}, {"method": "HSE06", "charge": 0, "stable_for_fermi_levels_eV": [1.0, 2.46], "net_spin_μB": 0, "structure": "One O lies between the sites, with 2 O at 1.41 to 1.43 Å and 1 Hf at 2.50 Å. One Hf lies about midway between a 4-fold site of Si and a 2-fold site of O, both empty, with 6 O at 1.89 to 2.82 Å. A 4-fold site of Si is empty, 1.27 Å from the O and 2.27 Å from the Hf. Those two atoms are 2.50 Å apart.", "energy_eV": {"HSE06": -14437.217}, "of_which_Kumagai_Oba_correction_eV": 0, "nearest_atoms": ["O 0.25 1.05 -0.09", "Hf 0.39 -1.33 0.66", "O -1.06 1.08 0.49", "O 0.13 1.05 -1.49", "O -1.04 -1.32 -0.81", "O 1.04 -2.91 -0.12", "O -0.47 -2.10 2.20", "O 2.08 -1.10 1.78"], "next_state_found": {"method": "HSE06", "higher_by_eV": {"HSE06": 0.5}, "net_spin_μB": 2, "structure": "One O lies between the sites, with 1 O at 1.31 Å and 1 Hf at 2.41 Å. One O lies between the sites, with 1 Si at 1.61 Å and 1 Hf at 2.06 Å. One Hf lies about midway between a 2-fold site of O and a 4-fold site of Si, both empty, with 6 O at 1.93 to 2.41 Å. A 4-fold site of Si is empty, 1.76 Å from the O, 1.58 Å from the O and 2.16 Å from the Hf. A 2-fold site of O is empty, 3.00 Å from the O, 1.40 Å from the O and 3.22 Å from the Hf. The two empty sites are 1.61 Å apart. Its largest moments, in μB, are 0.79 on O, 0.64 on O, 0.32 on O and 0.15 on O."}}, {"method": "HSE06", "charge": -1, "stable_for_fermi_levels_eV": [2.46, 5.9], "net_spin_μB": 1, "structure": "One O lies between the sites, with 1 O at 1.31 Å and 1 Hf at 2.41 Å. One O lies between the sites, with 1 Si at 1.59 Å and 1 Hf at 2.09 Å. One Hf lies 0.74 Å from a 2-fold site of O, with 6 O at 1.95 to 2.41 Å. A 4-fold site of Si is empty, 3.14 Å from the O, 2.92 Å from the O and 1.04 Å from the Hf. A 4-fold site of Si is empty, 1.75 Å from the O, 1.64 Å from the O and 2.03 Å from the Hf. A 2-fold site of O is empty, 2.97 Å from the O, 1.44 Å from the O and 3.15 Å from the Hf. Its largest moments, in μB, are 0.65 on O and 0.31 on O.", "energy_eV": {"HSE06": -14434.755}, "of_which_Kumagai_Oba_correction_eV": 0.258, "nearest_atoms": ["O 1.18 0.47 -1.21", "O -0.57 0.73 0.76", "Hf 0.38 -1.10 0.42", "O 0.35 0.89 -2.14", "O 2.14 -1.03 1.55", "Si -1.25 2.11 1.16", "O -0.37 -2.13 1.91", "O -1.06 -1.31 -1.06", "O 1.18 -2.74 -0.41", "O -1.69 3.15 -0.02", "O -3.41 5.23 0.30"], "next_state_found": {"method": "HSE06", "higher_by_eV": {"HSE06": 1.92}, "net_spin_μB": 1, "structure": "One O lies between the sites, with 1 O at 1.29 Å and 1 Hf at 2.17 Å. One O lies between the sites, with 2 Si at 1.61 to 1.86 Å. One Hf lies 0.79 Å from a 4-fold site of Si, with 6 O at 1.90 to 2.88 Å. A 4-fold site of Si is empty, 1.60 Å from the O, 1.89 Å from the O and 2.39 Å from the Hf. A 2-fold site of O is empty, 1.20 Å from the O, 3.04 Å from the O and 1.19 Å from the Hf. A 2-fold site of O is empty, 2.58 Å from the O, 1.12 Å from the O and 3.61 Å from the Hf. Its largest moments, in μB, are 0.49 on O and 0.46 on O."}}, {"method": "HSE06", "charge": -2, "stable_for_fermi_levels_eV": null, "net_spin_μB": 0, "structure": "One O lies between the sites, with 1 O at 1.44 Å and 1 Hf at 1.99 Å. One O lies between the sites, with 2 Si at 1.60 to 1.85 Å. One Hf lies 0.85 Å from a 4-fold site of Si, with 6 O at 1.95 to 2.69 Å. A 4-fold site of Si is empty, 1.64 Å from the O, 1.94 Å from the O and 2.26 Å from the Hf. A 2-fold site of O is empty, 1.09 Å from the O, 3.09 Å from the O and 1.01 Å from the Hf. A 2-fold site of O is empty, 2.42 Å from the O, 1.09 Å from the O and 3.47 Å from the Hf.", "energy_eV": {"HSE06": -14428.806}, "of_which_Kumagai_Oba_correction_eV": 1.123}, {"method": "HSE06", "charge": -3, "stable_for_fermi_levels_eV": null, "net_spin_μB": 1, "structure": "One Si lies between the sites, with 4 O at 1.59 to 1.65 Å. One Hf lies between the sites, with 6 O at 2.01 to 2.13 Å. A 4-fold site of Si is empty, 6.73 Å from the Si and 2.13 Å from the Hf. A 4-fold site of Si is empty, 1.39 Å from the Si and 5.70 Å from the Hf. A 4-fold site of Si is empty, 3.20 Å from the Si and 2.26 Å from the Hf. Those two atoms are 4.87 Å apart. Its largest moments, in μB, are 0.91 on O.", "energy_eV": {"HSE06": -14422.836}, "of_which_Kumagai_Oba_correction_eV": 2.854}, {"method": "HSE06", "charge": -4, "stable_for_fermi_levels_eV": [5.9, 7.78], "net_spin_μB": 0, "structure": "One Si lies between the sites, with 4 O at 1.59 to 1.65 Å. One Hf lies between the sites, with 6 O at 2.00 to 2.15 Å. A 4-fold site of Si is empty, 6.74 Å from the Si and 2.15 Å from the Hf. A 4-fold site of Si is empty, 1.37 Å from the Si and 5.68 Å from the Hf. A 4-fold site of Si is empty, 3.22 Å from the Si and 2.24 Å from the Hf. Those two atoms are 4.87 Å apart.", "energy_eV": {"HSE06": -14417.05}, "of_which_Kumagai_Oba_correction_eV": 5.117, "nearest_atoms": ["Si -0.73 -1.74 -2.02", "Hf 0.88 1.04 1.63", "O -1.29 -0.34 -1.51", "O -0.03 -1.70 -3.45", "O -1.94 -2.81 -2.04", "O -0.46 -0.64 1.74", "O -0.41 2.66 1.43", "O 0.43 -2.28 -0.98", "O -2.56 -0.65 -4.15", "O 2.33 -0.41 1.49", "O 2.37 2.43 1.77", "O 0.61 1.08 3.61", "O 0.35 4.30 4.00", "O 0.68 0.97 -0.38"], "next_state_found": {"method": "HSE06", "higher_by_eV": {"HSE06": 0.08}, "net_spin_μB": 0, "structure": "One O lies between the sites, with 1 Si at 1.56 Å and 1 Hf at 1.98 Å. One O lies between the sites, with 1 Si at 1.57 Å and 1 Hf at 2.09 Å. One Hf lies between the sites, with 6 O at 1.98 to 2.26 Å. A 4-fold site of Si is empty, 3.77 Å from the O, 2.34 Å from the O and 3.31 Å from the Hf. A 2-fold site of O is empty, 4.15 Å from the O, 1.52 Å from the O and 3.24 Å from the Hf. A 2-fold site of O is empty, 1.06 Å from the O, 2.19 Å from the O and 1.31 Å from the Hf. A 4-fold site of Si is empty, 2.28 Å from the O, 2.91 Å from the O and 1.08 Å from the Hf."}}], "search": {"charges_tried": [-6, -5, -4, -3, -2, -1, 0, 1, 2], "r2SCAN_relaxations_in_the_small_cell": 382, "r2SCAN_relaxations_in_the_main_cell": 54, "HSE06_relaxations": 31}, "host_crystal": {"lattice": "relaxed in r²SCAN", "primitive_cell_Å": ["4.9208 0.0000 0.0000", "-2.4604 4.2615 0.0000", "0.0000 0.0000 5.4165"], "atoms_Å": ["Si 2.3079 0.0000 3.6110", "Si -1.1539 1.9987 1.8055", "Si 1.3064 2.2628 0.0000", "O -1.0889 3.1153 2.9720", "O 0.3069 1.7608 1.1665", "O 0.7820 3.6469 4.7775", "O 3.2424 0.6146 2.4444", "O 1.3715 1.1462 4.2499", "O 2.7673 2.5007 0.6389"], "static_permittivity_in_r2SCAN_xx_yy_zz": [4.4, 4.4, 4.6], "supercells": {"small": {"atoms": 72, "nearest_image_Å": 10.1}, "main": {"atoms": 144, "nearest_image_Å": 13, "matrix": [[-2, 1, 0], [-2, -3, 0], [2, 1, 2]], "k_point": [0.23, -0.23, -0.25]}, "large": {"atoms": 288, "nearest_image_Å": 16.9}}}, "notes_on_the_results": {"notes_with_values_in_HSE06_unless_they_name_another_method": ["Hf_Si–v_Si(+1) wasn't searched in full, and its shape wasn't carried to further charges.", "Hf_Si–v_Si(-1) has more of the host's atoms off their sites than at -4, so its further carriers may be held by the rearranged host as much as by the defect.", "Hf_Si–v_Si(-4) is metastable: in r²SCAN the same atoms are 1.04 eV lower as another defect, which isn't counted and wasn't itself searched. There: One O lies between the sites, with 1 Si at 1.71 Å and 1 Hf at 1.96 Å. One O lies between the sites, with 2 Si at 1.61 to 1.82 Å. One Hf lies 0.43 Å from a 2-fold site of O, with 6 O at 1.96 to 2.18 Å. A 4-fold site of Si is empty, 2.70 Å from the O, 5.21 Å from the O and 1.29 Å from the Hf. A 2-fold site of O is empty, 2.57 Å from the O, 1.46 Å from the O and 2.96 Å from the Hf. A 4-fold site of Si is empty, 2.46 Å from the O, 2.87 Å from the O and 1.79 Å from the Hf. Of the host's other atoms, these have drawn together: Si–Si from 3.06 to 2.50 Å.", "Hf_Si–v_Si(-4) has rearranged so that its parts' sites are 4.38 Å apart, against 3.06 Å for the nearest such sites, so its binding and levels aren't those of a plain pair on nearest sites.", "Hf_Si–v_Si(-4) moves, in r²SCAN, by -0.81 eV in the large cell, so its energy isn't converged with the size.", "Hf_Si–v_Si(-4) has a charge correction of 5.1 eV, so its energy is less sure.", "Hf_Si–v_Si(-4) fits a point charge poorly, so its correction may be off by 0.3 eV, by a rough estimate.", "In HSE06, for Fermi levels from 4.34 to 6.68 eV, the atoms of Hf_Si–v_Si are lowest at the charge -2, by up to 1.56 eV, with an atom on or near another's site. That is taken as another defect and isn't counted, so the charges that are given as stable there are only metastable. There: One O lies between the sites, with 1 O at 1.44 Å and 1 Hf at 2.11 Å. One O lies between the sites, with 1 Si at 1.57 Å and 1 Hf at 2.10 Å. One Hf lies 0.62 Å from a 2-fold site of O, with 6 O at 2.04 to 2.15 Å. A 4-fold site of Si is empty, 3.01 Å from the O, 2.98 Å from the O and 1.18 Å from the Hf. A 4-fold site of Si is empty, 1.78 Å from the O, 1.67 Å from the O and 1.89 Å from the Hf. A 2-fold site of O is empty, 3.10 Å from the O, 1.39 Å from the O and 3.05 Å from the Hf.", "The search of Hf_Si–v_Si(+1) was cut short, or few of its relaxations ended as this defect, so a lower state may be missing.", "Hf_Si–v_Si(+2) has a state in which atoms of the host have joined or left their sites to take the further holes, which isn't counted. It would lie under the less positive charges for a Fermi level below 0.69 eV.", "Hf_Si(-2) has a state in which atoms of the host have left their sites to take the further electrons, which isn't counted. It would lie under the more positive charges for a Fermi level above 7.18 eV.", "v_Si(-2) has more of the host's atoms off their sites than at -4, so its further carriers may be held by the rearranged host as much as by the defect.", "v_Si(-3) has a charge correction of 3.2 eV, so its energy is less sure.", "v_Si(-3) fits a point charge poorly, so its correction may be off by 0.3 eV, by a rough estimate.", "v_Si(-4) moves, in r²SCAN, by -0.25 eV in the large cell, so its energy isn't converged with the size.", "v_Si(-4) has a charge correction of 5.5 eV, so its energy is less sure.", "v_Si(-4) fits a point charge poorly, so its correction may be off by 0.4 eV, by a rough estimate.", "v_Si(+1) has a state in which atoms of the host have joined or left their sites to take the further holes, which isn't counted. It would lie under the less positive charges for a Fermi level below 1.34 eV.", "v_Si(+2) has a state in which atoms of the host have joined or left their sites to take the further holes, which isn't counted. It would lie under the less positive charges for a Fermi level below 1.71 eV."]}, "run_times": ["search of many r²SCAN relaxations, four at a time, in the small cell, 14 runs (71 to 72 atoms): 494 to 1,796 s each on 16 vCPUs (AMD EPYC).", "r²SCAN relaxation, in the main cell, 55 runs: 29 to 456 s each on 8 vCPUs (AMD EPYC, Intel Xeon).", "HSE06 band edges, in the primitive cell (9 atoms): 14 s on 32 vCPUs (AMD EPYC).", "r²SCAN band edges, in the primitive cell, 2 runs (9 atoms): 5 to 16 s each on 32 vCPUs (AMD EPYC).", "HSE06 relaxation, in the main cell, 32 runs: 5 to 30 s each on one H100.", "r²SCAN relaxation, in the large cell: 27 s on 32 vCPUs (AMD EPYC).", "r²SCAN relaxation, in the large cell, 4 runs: 6 to 10 s each on one H100.", "PBE0 relaxation, in the main cell, 5 runs: 5 to 10 s each on one H100.", "PBE0 band edges, in the primitive cell (9 atoms): 12 s on 32 vCPUs (AMD EPYC)."]}